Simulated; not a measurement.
{"formula": "ZnPt2AuO6", "space_group": "Cmmm", "property": "surface energy and work function", "of": {"face": "(0 2 1)", "termination": "2 O, with O at 0.16 Å beneath it as cut"}, "method": {"name": "r²SCAN on a slab", "program": "dft", "known_error": "In our r²SCAN tests, work functions were 0.2 eV too low on average and up to 0.7 (37 faces of 16 crystals), and five elements' mean surface energies within 21% of measurement; compounds' are untested."}, "notes": ["The surface stress is rough: in our test on one face of a metal, it went from 0.8 to 1.9 N/m with the mesh and the thickness.", "The cut breaks 9.5 Pt–O (2.05 Å) and 4.7 Zn–O (2.21 Å) bonds per nm², for the two new faces together.", "The slab is bare and stoichiometric. A learned potential (PET-OMat) chose its cut and starting positions, from which r²SCAN relaxed it. A reconstruction may have been missed, and no other thickness was tried.", "The values leave out spin–orbit coupling."], "values": {"surface_energy_J_per_m2": 0.84, "work_function_eV": 6.18, "tensile_surface_stress_averaged_over_directions_N_per_m": 2.4, "outer_atoms_move_out_from_slab_middle_A": {"O": -0.06}}, "structure": {"cell": {"a": 7.059, "b": 10, "c": 3.295}, "sites": [["Zn", "2a", 0, 0, 0], ["Pt", "4f", 0.25, 0.25, 0.5], ["Au", "2b", 0.5, 0, 0], ["O", "4j", 0, 0.1472, 0.5], ["O", "8p", 0.211, 0.3685, 0]], "relaxed_in": "r²SCAN", "starting_structure": "a calculated one, made by putting other elements into a structure from the Materials Project or the Crystallography Open Database and relaxing it with the learned potential PET-OMat", "slab": {"atoms": 40, "thickness_A": 11.0, "surface_cell": {"a": 6.95, "b": 6.95, "gamma": 119.0}}}, "ground_state": {"method": "r²SCAN", "program": "dft", "energy_above_hull_meV_per_atom": 72, "magnetic_order": "none"}, "run_times": {"this_property": ["The learned potential PET-OMat, first guess at the structure, which DFT may not use (10 atoms): 7 s on 4 vCPUs (Intel Xeon).", "The learned potential PET-OMat, screening and relaxations of candidate slabs, 3 runs (at most 112 atoms): from 97 s (1 face) to 8.9 min (13 faces) on 16 vCPUs (AMD EPYC), summing to 13 min.", "r²SCAN relaxation in a fixed cell, 4 runs (cell with vacuum): from 34 s (30 atoms, 66 k-points, 6 steps) to 7.9 min (60 atoms, 36 k-points, 8 steps) on 16 vCPUs, summing to 10 min.", "r²SCAN single point, 8 runs: from 11 s (10 atoms, 1,536 k-points) to 2.4 min (60 atoms, 81 k-points, cell with vacuum) on 16 vCPUs, summing to 6.7 min.", "Together these used 8.0 vCPU-hours.", "These runs were for 4 cuts of its faces together."]}}